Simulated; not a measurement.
{"material": "amorphous Al₆₀Ca₄₀ oxide", "family": "silicate glasses and oxynitrides", "design": {"base": "Al", "second": "Ca", "second_percent": 40, "third": null, "third_percent": 0, "fourth": null, "fourth_percent": 0, "nitrogen": 0}, "nominal_atomic_percent": {"Al": 26.09, "Ca": 17.39, "O": 56.52}, "method": "One cell of this glass, which learned potentials quenched from the melt and DFT then relaxed. One cell's values scatter about the glass's. Springs kept the hot anions from pairing. So fast a quench leaves more disorder than a real glass has, and the composition may really crystallise or unmix. VASP then calculated the cells in r²SCAN+rVV10 at one k-point, without spin. A cell counts as relaxed if no force is over 0.15 eV/Å. A learned potential proposes how the ions follow a strain or a field, and directions in which it slides are pinned. That can leave one cell's modulus a fifth too high. The moduli are Voigt's averages, an upper bound. Neighbours are counted within 1.32 times the cation's usual distance to its three nearest anions, and their means are over the cations. The mean bond length averages each kind of bond's median. The formation energy is from the elements' crystals and molecules, whose runs had their own cutoff and k-meshes, with no correction. The electrons' responses are plain r²SCAN's. The spectrum is of independent electrons on a finer mesh, with the empty bands raised by HSE06's shift. Tauc's line is fitted where α is 30,000 to 200,000 per cm, and no gap is given where it ends well below the cells' lowest transitions. The index is at 633 nm, from ε∞ in a finite field, with that spectrum's dispersion.", "check_against_measurements": {"summary": "Against measurements on dense films and bulk glasses of oxides and oxynitrides, this method's mean error, and its root-mean-square error in a change, were: density 1% low and 5% (45 cases); Young's modulus 18% low and 21% (29 cases); index 1% high and 3% (34 cases); dielectric constant κ 3% low and 37% (76 cases); Tauc gap 13% low and 23% (31 cases, and 1 with no value). Over amorphous materials of all sorts, they were 1% high and 2% for 50 bond lengths, and 1% high and 13% for 53 coordination numbers. No formation energy or thermal conductivity was compared.", "properties": {"density": {"bar": "met", "least_change_taken_as_resolved": "12%"}, "Young's modulus": {"bar": "missed, with an error in a change of 21% (23% among films), against a bar of 11% and 64% for predicting no change", "least_change_taken_as_resolved": "26%"}, "refractive index": {"bar": "missed, with an error in a change of 4.1% among films, against a bar of 3.5% and 19% for predicting no change", "least_change_taken_as_resolved": "7%"}, "dielectric constant κ": {"bar": "missed, with an error in a change of 37% (45% among films), against a bar of 15% and 90% for predicting no change", "least_change_taken_as_resolved": "45%"}, "Tauc gap": {"bar": "missed, with an error in a change of 23%, against a bar of 9% and 39% for predicting no change", "least_change_taken_as_resolved": "26%"}, "mean bond length": {"bar": "missed, with an error in a change of 2.7% among films, against a bar of 2% and 22% for predicting no change", "least_change_taken_as_resolved": "4%"}, "mean coordination number": {"bar": "missed, with an error in a change of 13% (15% among films), against a bar of 10% and 69% for predicting no change", "least_change_taken_as_resolved": "17%"}}}, "atoms_in_the_cell": {"Al": 26, "Ca": 18, "O": 57}, "density_g_per_cm3": 2.897, "youngs_modulus_gpa": 96.33, "mean_coordination": 4.841, "mean_bond_length_angstrom": 2.077, "formation_energy_ev_per_atom": -3.269, "bulk_modulus_gpa": 78.01, "shear_modulus_gpa": 37.216, "failures": [], "structure_from_the_learned_potential": {"cubic_cell_side_angstrom": 11.034, "positions_angstrom": {"Al": [[0.657, 7.454, 1.294], [0.41, 9.358, 3.642], [1.134, 4.405, 2.23], [2.666, 2.159, 1.729], [10.955, 1.086, 2.004], [6.202, 9.281, 3.903], [1.681, 4.5, 7.762], [6.739, 4.169, 8.258], [4.517, 7.765, 6.118], [2.55, 7.37, 8.52], [3.333, 0.32, 10.186], [4.382, 4.813, 6.066], [2.498, 1.531, 7.653], [8.996, 10.917, 0.121], [6.414, 9.399, 6.748], [7.895, 2.385, 2.322], [7.125, 4.94, 0.703], [9.433, 4.05, 4.188], [10.709, 1.541, 6.428], [8.576, 10.723, 3.135], [9.598, 4.566, 0.976], [5.389, 1.261, 8.004], [8.769, 8.2, 10.363], [9.744, 3.791, 7.218], [9.553, 9.469, 5.802], [3.465, 8.305, 0.213]], "Ca": [[5.533, 1.659, 4.014], [6.103, 7.511, 1.658], [0.583, 9.757, 10.298], [10.839, 6.224, 9.557], [3.146, 5.374, 10.873], [6.173, 7.004, 9.248], [0.41, 2.342, 10.009], [3.047, 10.172, 2.734], [6.713, 5.329, 4.26], [8.389, 0.49, 8.311], [2.48, 2.867, 4.765], [6.158, 10.481, 0.651], [6.336, 2.375, 10.695], [8.978, 6.778, 6.843], [1.36, 6.783, 5.082], [3.924, 5.354, 2.956], [1.408, 9.609, 6.818], [9.115, 7.209, 3.027]], "O": [[10.315, 7.851, 0.255], [10.079, 2.213, 7.974], [10.056, 10.976, 6.507], [10.109, 3.034, 5.54], [7.047, 7.746, 3.665], [3.977, 7.001, 1.274], [4.755, 1.15, 9.657], [8.417, 10.056, 1.542], [8.5, 5.978, 1.061], [0.951, 2.502, 2.246], [7.047, 8.345, 10.849], [2.395, 1.25, 0.284], [8.052, 8.95, 6.431], [0.718, 10.721, 2.601], [6.342, 10.907, 7.549], [4.777, 3.754, 4.699], [7.704, 0.76, 10.461], [8.149, 3.453, 0.934], [10.526, 0.736, 0.32], [1.805, 4.904, 3.762], [9.301, 1.296, 2.726], [1.967, 2.959, 8.522], [3.974, 9.967, 0.018], [7.147, 10.772, 4.119], [6.509, 4.721, 10.065], [2.065, 5.72, 8.934], [2.209, 0.15, 8.777], [4.074, 1.602, 6.91], [7.851, 3.34, 3.779], [1.395, 1.372, 6.265], [0.271, 7.718, 2.983], [10.296, 4.394, 2.608], [9.697, 9.677, 4.036], [6.416, 1.587, 1.909], [3.825, 7.479, 9.722], [6.009, 5.201, 1.985], [8.729, 7.053, 9.048], [6.664, 2.438, 8.315], [1.12, 8.302, 8.776], [10.516, 4.212, 10.621], [1.849, 8.631, 0.802], [8.242, 4.588, 7.473], [9.352, 9.828, 9.811], [11.016, 4.967, 7.443], [1.12, 5.79, 1.054], [10.707, 8.174, 6.023], [5.211, 9.258, 5.367], [5.425, 4.968, 7.456], [3.443, 1.408, 3.1], [2.923, 3.873, 1.483], [2.915, 7.738, 6.829], [5.702, 7.944, 7.4], [5.214, 9.492, 2.493], [1.871, 9.24, 4.574], [8.986, 5.649, 4.737], [2.665, 4.61, 6.352], [4.599, 6.345, 5.098]]}}, "structure_relaxed_by_dft": {"cubic_cell_side_angstrom": 11.02, "positions_angstrom": {"Al": [[0.655, 7.436, 1.299], [0.417, 9.338, 3.64], [1.132, 4.392, 2.227], [2.664, 2.149, 1.724], [10.944, 1.082, 1.997], [6.192, 9.278, 3.895], [1.682, 4.496, 7.756], [6.737, 4.175, 8.256], [4.493, 7.77, 6.103], [2.546, 7.356, 8.518], [3.329, 0.316, 10.163], [4.383, 4.817, 6.058], [2.495, 1.528, 7.636], [8.976, 10.902, 0.121], [6.396, 9.399, 6.732], [7.891, 2.381, 2.317], [7.116, 4.931, 0.705], [9.43, 4.046, 4.18], [10.694, 1.539, 6.412], [8.574, 10.707, 3.137], [9.593, 4.559, 0.966], [5.384, 1.276, 7.985], [8.756, 8.189, 10.35], [9.737, 3.793, 7.21], [9.534, 9.454, 5.801], [3.461, 8.293, 0.219]], "Ca": [[5.531, 1.672, 4.001], [6.097, 7.498, 1.66], [0.576, 9.741, 10.3], [10.823, 6.217, 9.547], [3.155, 5.36, 10.861], [6.157, 7.001, 9.227], [0.411, 2.331, 9.996], [3.052, 10.166, 2.749], [6.712, 5.327, 4.264], [8.377, 0.496, 8.304], [2.497, 2.86, 4.767], [6.142, 10.469, 0.647], [6.325, 2.375, 10.683], [8.968, 6.772, 6.834], [1.34, 6.746, 5.084], [3.918, 5.353, 2.954], [1.399, 9.575, 6.817], [9.1, 7.212, 3.025]], "O": [[10.299, 7.839, 0.261], [10.074, 2.214, 7.962], [10.033, 10.965, 6.499], [10.104, 3.035, 5.529], [7.039, 7.742, 3.669], [3.974, 6.99, 1.281], [4.743, 1.16, 9.635], [8.408, 10.04, 1.545], [8.492, 5.97, 1.064], [0.952, 2.496, 2.235], [7.033, 8.334, 10.834], [2.388, 1.231, 0.285], [8.031, 8.931, 6.423], [0.722, 10.704, 2.6], [6.336, 10.91, 7.529], [4.778, 3.76, 4.69], [7.68, 0.749, 10.442], [8.142, 3.448, 0.928], [10.504, 0.737, 0.319], [1.801, 4.886, 3.763], [9.294, 1.291, 2.722], [1.96, 2.952, 8.511], [3.972, 9.953, 0.006], [7.14, 10.766, 4.112], [6.496, 4.721, 10.055], [2.063, 5.708, 8.935], [2.205, 0.148, 8.758], [4.069, 1.619, 6.892], [7.847, 3.339, 3.773], [1.393, 1.37, 6.249], [0.268, 7.697, 2.987], [10.286, 4.377, 2.599], [9.694, 9.663, 4.037], [6.408, 1.587, 1.902], [3.821, 7.463, 9.718], [6.01, 5.194, 1.997], [8.718, 7.038, 9.037], [6.664, 2.444, 8.306], [1.117, 8.29, 8.78], [10.502, 4.199, 10.591], [1.844, 8.615, 0.808], [8.234, 4.586, 7.459], [9.34, 9.814, 9.8], [11.01, 4.971, 7.425], [1.117, 5.773, 1.049], [10.689, 8.162, 6.024], [5.192, 9.258, 5.351], [5.431, 4.979, 7.442], [3.443, 1.41, 3.102], [2.927, 3.862, 1.481], [2.897, 7.715, 6.824], [5.666, 7.961, 7.395], [5.207, 9.477, 2.482], [1.881, 9.206, 4.57], [8.994, 5.65, 4.726], [2.67, 4.608, 6.349], [4.594, 6.347, 5.087]]}}, "run_times": ["melt and quench on the learned potential PET-MAD-S 1.6 (with VASP's single points, to correct its pressure), 6 runs (99 to 101 atoms): 5,315 to 8,053 s each on 4 vCPUs (AMD EPYC, Intel Xeon).", "r²SCAN+rVV10 relaxation in VASP, 6 runs (99 to 101 atoms): 225 to 572 s each on 16 vCPUs (AMD EPYC, Intel Xeon).", "r²SCAN response to a field in VASP, 4 runs (99 to 101 atoms): 1,117 to 1,870 s each on 16 vCPUs (AMD EPYC, Intel Xeon).", "r²SCAN+rVV10 force constants in VASP, 4 runs (99 to 101 atoms): 457 to 739 s each on 16 vCPUs (AMD EPYC).", "r²SCAN+rVV10 elastic constants in VASP, 6 runs (99 to 101 atoms): 640 to 1,029 s each on 16 vCPUs (AMD EPYC, Intel Xeon).", "HSE06 levels in VASP, 4 runs (99 to 101 atoms): 104 to 206 s each on 16 vCPUs (AMD EPYC, Intel Xeon).", "r²SCAN optical spectrum in VASP, 4 runs (99 to 101 atoms): 386 to 525 s each on 16 vCPUs (AMD EPYC, Intel Xeon)."]}